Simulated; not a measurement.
{"formula": "Cd2MnI6", "space_group": "P-31m", "property": "one free layer's structure and bands, and the energy to peel it off the crystal", "method": {"name": "r²SCAN+U+rVV10 (U = 1.7 eV on Mn), with HSE06 for the gap that is marked so", "program": "dft", "known_error": "Layers with moments or a Hubbard U are all but untested against measurement, and in our tests of r²SCAN+rVV10 on others its exfoliation energies lay within the wide scatter of measurements for three crystals and 35% under the one measurement for a fourth, the gaps of 11 monolayers were on average a fifth narrower than tunnelling spectra give on a substrate (which itself narrows them), and the ionisation energies of three dichalcogenides were within 0.15 eV of the usual values on a substrate, so that with the narrow gaps their affinities came out 0.4 to 0.6 eV too large, while wide-gap BN's ionisation energy was 1.5 eV too small. Those tests were all without HSE06."}, "notes": ["The gap is called direct or indirect in the zone of the layer's magnetic cell.", "X lies along the layer's a, and Y along its b.", "The layer's gap and levels depend on the Hubbard U, and on the program: in our tests on three such layers, two programs' gaps differed by 0.03 to 0.5 eV.", "The layer's other figures leave out spin–orbit coupling.", "The free layer keeps the order of spins that it has within the crystal, and no other was tried.", "The shortest contact between the crystal's layers is I–I.", "The layer was relaxed with about 14 Å of vacuum between its images, keeping its symmetry, and wasn't tested for distortions or unstable vibrations. Its cell is converged to about 0.3% by its stress, with any steps made between relaxations in fixed cells.", "The space group and the ground state are the bulk crystal's, as are the sizes of the errors in the later notes, though their warnings about the method hold for the layer too.", "The remaining notes are on the crystal's structure and ground state.", "In our tests on five chlorides and bromides, the gap in r²SCAN with a U was up to 1.5 eV too narrow.", "With spin–orbit coupling a gap in r²SCAN+U+rVV10 is usually too narrow, so it needn't be nearer the real one than the gap without.", "r²SCAN+U+rVV10 can choose the wrong magnetic order, or give one to a crystal that really has none."], "caution": "Some of these results are doubtful; see the notes after them.", "structure": {"free_layer": {"layer_group_in_its_standard_setting": "p-31m", "cell": {"a": 7.299, "b": 12.642, "gamma": 90.0}, "columns": ["element", "x", "y", "height_Å", "moment_within_its_sphere_μB"], "atoms": [["Cd", 0.0, 0.3333, 0.0, 0.0], ["Cd", 0.0, 0.6667, 0.0, 0.0], ["Cd", 0.5, 0.1667, 0.0, 0.0], ["Cd", 0.5, 0.8333, 0.0, 0.0], ["Mn", 0.0, 0.0, 0.0, 4.63], ["Mn", 0.5, 0.5, 0.0, -4.63], ["I", 0.1632, 0.1632, -1.702, 0.01], ["I", 0.1632, 0.8368, -1.702, 0.01], ["I", 0.1736, 0.5, -1.702, -0.02], ["I", 0.6632, 0.3368, -1.702, -0.01], ["I", 0.6632, 0.6632, -1.702, -0.01], ["I", 0.6736, 0.0, -1.702, 0.02], ["I", 0.3264, 0.0, 1.702, 0.02], ["I", 0.3368, 0.3368, 1.702, -0.01], ["I", 0.3368, 0.6632, 1.702, -0.01], ["I", 0.8264, 0.5, 1.702, -0.02], ["I", 0.8368, 0.1632, 1.702, 0.01], ["I", 0.8368, 0.8368, 1.702, 0.01]], "relaxed_in": "r²SCAN+U+rVV10 (U = 1.7 eV on Mn)"}, "bulk_crystal": {"cell": {"a": 7.299, "c": 6.882}, "sites": [["Cd", "2c", "1/3", "2/3", 0], ["Mn", "1a", 0, 0, 0], ["I", "6k", 0.3264, 0, 0.2473]], "relaxed_in": "r²SCAN+U+rVV10 (U = 1.7 eV on Mn)", "starting_structure": "a calculated one, made by putting other elements into a structure from the Materials Project or the Crystallography Open Database and relaxing it with the learned potential PET-OMat"}}, "values": {"exfoliation_energy_meV_per_Å2": 12.6, "exfoliation_energy_meV_per_atom": 65, "layer_band_gap_eV": 2.75, "layer_gap_is_direct": false, "layer_least_direct_gap_eV": 2.86, "layer_valence_top_at": "a point 0.6 of the way from Γ to X", "layer_conduction_bottom_at": "S", "layer_band_gap_hse06_eV": 3.3, "layer_band_gap_with_spin_orbit_eV": 2.53, "layer_ionisation_energy_eV": 6.49, "layer_electron_affinity_eV": 3.74, "layer_magnetic_order": "antiferromagnetic", "layer_thickness_between_outermost_nuclei_Å": 3.4, "layer_strain_when_freed_percent": 0.0, "layer_spacing_in_the_crystal_Å": 6.88, "shortest_contact_between_layers_Å": 4.22}, "ground_state": {"method": "r²SCAN+U+rVV10", "program": "dft", "energy_above_hull_meV_per_atom": 2, "magnetic_order": "antiferromagnetic"}, "notes_on_the_results": {"notes": ["Where the edges lie is less sure than the gap, since other valleys may come close.", "In HSE06, by the DFT code, at the same positions and without spin–orbit coupling, the layer's gap is 3.30 eV. The crystal's gap in HSE06 is 3.20 eV.", "In the DFT code's r²SCAN+U+rVV10, the layer's gap is 2.53 eV with spin–orbit coupling and 2.75 eV without. The edges weren't searched for, so the gap with it may be narrower. The run with the coupling was started with the spins along the layer's normal.", "The cell given is the layer's magnetic one, with 2 times the area of its chemical cell.", "The remaining notes are on the crystal's structure and ground state.", "The ground state's band edges weren't searched for again with spin–orbit coupling, so its gap with that may be too wide."]}, "run_times": {"this_property": ["r²SCAN+U+rVV10 single point, 9 runs (18 atoms, spin-polarised): from 11 s to 49 s (both of those: 32 k-points) on 16 vCPUs, summing to 3.9 min.", "r²SCAN+U+rVV10 relaxation in a fixed cell, 3 runs (18 atoms, 8 k-points, spin-polarised, cell with vacuum): from 21 s to 38 s (both of those: 4 steps) on 16 vCPUs, summing to 95 s.", "r²SCAN+U+rVV10 single point with band energies, 5 runs (18 atoms, spin-polarised, cell with vacuum): from 65 s (4 k-points, bands at 12 k-points) to 3.2 min (8 k-points, bands at 55 k-points) on 16 vCPUs (Intel Xeon), summing to 12 min.", "HSE06 single point with band energies, 2 runs (18 atoms, bands at 8 k-points, spin-polarised): 2.1 min (12 k-points) and 8.0 min (4 k-points, cell with vacuum) on 32 vCPUs (Intel Xeon).", "r²SCAN+U+rVV10+SOC single point with band energies (18 atoms, 4 k-points, bands at 12 k-points, cell with vacuum): 3.7 min on 16 vCPUs (Intel Xeon).", "Together these used 11 vCPU-hours."]}}